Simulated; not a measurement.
{"formula": "C4H6N4O", "space_group": "P2_1/c", "property": "effective masses", "method": {"name": "r²SCAN+rVV10 without spin–orbit coupling or phonons, as the bare bands' conductivity masses, averaged over each edge's carriers at 300 K", "program": "The DFT code and BoltzTraP2 26.3.1"}, "notes": ["A carrier's mass is the harmonic mean over directions.", "The distance to the next band is the least at one k-point, among the states within 0.1 eV of the edge.", "Coordinates of k are in the reciprocal axes of the conventional cell.", "The remaining notes are on the crystal's structure and ground state.", "In a crystal of molecules, the gap in r²SCAN+rVV10 was typically 35 to 45% narrower than by G₀W₀ in our tests."], "caution": "The crystal's structure or ground state is in some doubt; see the notes after the results.", "values": {"electron_mass_mₑ": 6.6, "electron_masses_by_direction_mₑ": {"along b": 5.3, "at 7° from [10−1]": 5.6, "at 10° from [101]": 11}, "electron_density_of_states_mass_mₑ": 7.4, "effective_density_of_conduction_states_at_300_K_per_cm3": 5e+20, "conduction_bottom_at": "near k = (0.48, 0.22, 0)", "distance_to_the_next_conduction_band_eV": 0.0, "hole_mass_mₑ": 4.1, "hole_masses_by_direction_mₑ": {"at 5° from the normal to the ab plane": 2.3, "at 5° from a": 3.9, "along b": 22}, "hole_density_of_states_mass_mₑ": 6.2, "effective_density_of_valence_states_at_300_K_per_cm3": 3.9e+20, "valence_top_at": "near k = (0, 0.33, 0)", "distance_to_the_next_valence_band_eV": 0.0}, "structure": {"cell": {"a": 7.547, "b": 9.661, "c": 7.231, "beta": 113.1}, "sites": [["C", "4e", 0.0277, 0.2375, 0.1955], ["C", "4e", 0.2321, 0.6471, 0.0325], ["C", "4e", 0.247, 0.6044, 0.5183], ["C", "4e", 0.3333, 0.7307, 0.6016], ["H", "4e", 0.0038, 0.5251, 0.291], ["H", "4e", 0.2032, 0.0458, 0.6122], ["H", "4e", 0.2543, 0.1715, 0.9175], ["H", "4e", 0.2698, 0.1476, 0.3996], ["H", "4e", 0.4327, 0.5206, 0.2338], ["H", "4e", 0.4737, 0.7314, 0.7233], ["O", "4e", 0.3175, 0.0143, 0.0665], ["N", "4e", 0.0528, 0.6426, 0.8834], ["N", "4e", 0.0618, 0.6146, 0.3683], ["N", "4e", 0.2053, 0.2382, 0.3395], ["N", "4e", 0.3059, 0.5214, 0.1093]], "relaxed_in": "r²SCAN+rVV10", "starting_structure": "a measured one from the Crystallography Open Database"}, "ground_state": {"method": "r²SCAN+rVV10", "program": "dft", "energy_above_hull_meV_per_atom": 61, "magnetic_order": "none"}, "notes_on_the_results": {"notes": ["The remaining notes are on the crystal's structure and ground state.", "Learned potentials relaxed some other structures of this formula and put them higher, and DFT didn't calculate them, so one may still be lower."], "on_the_method": {"known_error": "We have no test on crystals of molecules or on bands as narrow as its electrons' and holes', whose masses depend strongly on the functional, and whose real carriers often hop as small polarons."}}, "run_times": {"this_property": ["r²SCAN+rVV10 single point with band energies, 7 runs (60 atoms, 24 k-points): from 9 s (bands at 2 k-points) to 69 s (bands at 320 k-points) on 16 vCPUs (Intel Xeon), summing to 4.7 min.", "BoltzTraP2, band interpolation and Boltzmann transport (60 atoms, 8 bands, 709 irreducible k-points): 22 s on 4 vCPUs (Intel Xeon).", "Together these used 77 vCPU-minutes."]}}